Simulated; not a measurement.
{"formula": "Ba2CaZn", "space_group": "P4/mmm", "property": "plasma frequency and Fermi velocity", "method": {"name": "r²SCAN", "program": "The DFT code and BoltzTraP2 26.3.1", "known_error": "In our tests on 28 metals, its plasma frequencies missed the measured ones by 13% in the median and were mostly too high, most of all in the magnets Fe and FeSn, at 1.7 and 2.6 times the measured."}, "notes": ["BoltzTraP2 interpolated the bands from 288 irreducible k-points. The sums over the Fermi surface are at 300 K, without spin–orbit coupling. The plasma frequency is Drude's, unscreened. All electrons are taken to have one mean free path λ, which isn't calculated. Correlations that make electrons heavier are left out.", "These are the figures of the magnetic order that is given, and can change much with that order."], "caution": "The crystal's structure or ground state is in some doubt; see the notes after the results.", "values": {"plasma_frequency_eV": 3.14, "rms_fermi_velocity_1e5_m_per_s": 3.96, "resistivity_times_mean_free_path_1e-16_ohm_m2": 20.8, "lowest_plasma_frequency_eV": 2.93, "highest_plasma_frequency_eV": 3.24, "resistivity_times_mean_free_path_along_best_axis_1e-16_ohm_m2": 19.3, "resistivity_times_mean_free_path_along_worst_axis_1e-16_ohm_m2": 24.6, "spin_polarisation_of_current_percent": -5}, "structure": {"cell": {"a": 4.124, "c": 10.277}, "sites": [["Ba", "2g", 0, 0, 0.3132], ["Ca", "1c", 0.5, 0.5, 0], ["Zn", "1d", 0.5, 0.5, 0.5]], "relaxed_in": "r²SCAN", "starting_structure": "a calculated one from the Alexandria database"}, "ground_state": {"method": "r²SCAN", "program": "dft", "energy_above_hull_meV_per_atom": 34, "magnetic_order": "ferromagnetic", "kind_of_order_is_decided_in_this_method": false}, "notes_on_the_results": {"notes": ["The plasma frequency is 3.24 eV in the ab plane and 2.93 along c, with a root mean square of 3.14.", "The resistivity times λ is 19.3 × 10⁻¹⁶ Ω m² in the ab plane and 24.6 along c, with a harmonic mean of 20.8.", "The mean plasma frequency is 2.17 eV for the majority spin and 2.27 eV for the minority spin, which add in squares. In these sums the two spins have 0.52 and 0.54 states per eV and atom, with root-mean-square velocities of 3.91 and 4.01 × 10⁵ m/s. With one relaxation time, the current's spin polarisation is 5%, in favour of the minority spin.", "The remaining notes are on the crystal's structure and ground state.", "The magnetic order is undecided, since the lowest states are too close to rank with confidence. DFT often gives a metal weak moments that the real one lacks, so this one's may not be real."]}, "run_times": {"this_property": ["r²SCAN single point with band energies, 5 runs (4 atoms, 1,280 k-points, spin-polarised): from 25 s (bands at 126 k-points) to 34 s (bands at 320 k-points) on 16 vCPUs (AMD EPYC), summing to 2.4 min.", "BoltzTraP2, band interpolation and Boltzmann transport, 3 runs (4 atoms): from 4 s (8 bands, 50 irreducible k-points) to 5 s (9 bands, 288 irreducible k-points) on 4 vCPUs (AMD EPYC), summing to 13 s.", "Together these used 39 vCPU-minutes."]}}